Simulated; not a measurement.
{"formula": "BaAgAuSb2", "space_group": "I-4m2", "property": "plasma frequency and Fermi velocity", "method": {"name": "r²SCAN+rVV10", "program": "The DFT code and BoltzTraP2 26.3.1", "known_error": "In our tests on 28 metals, its plasma frequencies missed the measured ones by 13% in the median and were mostly too high, most of all in the magnets Fe and FeSn, at 1.7 and 2.6 times the measured."}, "notes": ["BoltzTraP2 interpolated the bands from 957 irreducible k-points. The sums over the Fermi surface are at 300 K, without spin–orbit coupling. The plasma frequency is Drude's, unscreened. All electrons are taken to have one mean free path λ, which isn't calculated. Correlations that make electrons heavier are left out."], "values": {"plasma_frequency_eV": 2.7, "rms_fermi_velocity_1e5_m_per_s": 5.61, "resistivity_times_mean_free_path_1e-16_ohm_m2": 42.0, "lowest_plasma_frequency_eV": 2.69, "highest_plasma_frequency_eV": 2.71, "resistivity_times_mean_free_path_along_best_axis_1e-16_ohm_m2": 40.0, "resistivity_times_mean_free_path_along_worst_axis_1e-16_ohm_m2": 43.1}, "structure": {"cell": {"a": 4.889, "c": 11.274}, "sites": [["Ba", "2a", 0, 0, 0], ["Ag", "2c", 0, 0.5, 0.25], ["Au", "2d", 0, 0.5, 0.75], ["Sb", "4e", 0, 0, 0.373]], "relaxed_in": "r²SCAN+rVV10", "starting_structure": "a calculated one from the Alexandria database"}, "ground_state": {"method": "r²SCAN+rVV10", "program": "dft", "energy_above_hull_meV_per_atom": 63, "magnetic_order": "none"}, "notes_on_the_results": {"notes": ["The plasma frequency is 2.69 eV in the ab plane and 2.71 along c, with a root mean square of 2.70. On their own k-mesh, these sums have 0.24 states per eV and atom at the Fermi level.", "The resistivity times λ is 43.1 × 10⁻¹⁶ Ω m² in the ab plane and 40.0 along c, with a harmonic mean of 42.0."]}, "run_times": {"this_property": ["r²SCAN+rVV10 single point with band energies, 2 runs (5 atoms, 400 k-points): 34 s (bands at 60 k-points) and 52 s (bands at 153 k-points) on 4 vCPUs (Intel Xeon).", "r²SCAN+rVV10 single point with band energies, 5 runs (5 atoms, 400 k-points): from 8 s to 47 s (both of those: bands at 320 k-points) on 16 vCPUs, summing to 1.7 min.", "BoltzTraP2, band interpolation and Boltzmann transport, 4 runs (5 atoms, 4 bands): from 5 s (351 irreducible k-points) to 9 s (957 irreducible k-points) on 4 vCPUs (Intel Xeon), summing to 26 s.", "Together these used 34 vCPU-minutes."]}}